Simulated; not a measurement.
{"formula": "C11H14ClN3O3S", "space_group": "P-1", "property": "spin–orbit splittings at the band edges", "method": {"name": "r²SCAN with spin–orbit coupling", "program": "dft", "known_error": "In our tests on 11 semiconductors with no atom heavier than tellurium, r²SCAN's split-off energies were typically 5% under the measured ones (in Carrier and Wei, arXiv:cond-mat/0403409), while its gaps are usually too narrow, and its spin splittings have had only one test against measurement (Sakano et al., arXiv:1205.3005)."}, "notes": ["The bands, and so the gap, were made self-consistent with spin–orbit coupling, with no atom moved.", "The crystal has an inversion, which with time reversal keeps every level twofold, so no band's spins are split.", "Coordinates of k are in the reciprocal axes of the conventional cell."], "caution": "The crystal's structure or ground state is in some doubt; see the notes after the results.", "structure": {"cell": {"a": 7.601, "b": 8.588, "c": 10.931, "alpha": 67.55, "beta": 77.97, "gamma": 74.47}, "sites": [["C", "2i", 0.0467, 0.1178, 0.2879], ["C", "2i", 0.0758, 0.1598, 0.0605], ["C", "2i", 0.1233, 0.2588, 0.2614], ["C", "2i", 0.1427, 0.2968, 0.3791], ["C", "2i", 0.1563, 0.2985, 0.0285], ["C", "2i", 0.1804, 0.3495, 0.1289], ["C", "2i", 0.2609, 0.6271, 0.4316], ["C", "2i", 0.3125, 0.6686, 0.5319], ["C", "2i", 0.3563, 0.8212, 0.5167], ["C", "2i", 0.3902, 0.6713, 0.7396], ["C", "2i", 0.3978, 0.8237, 0.6358], ["H", "2i", -0.0002, 0.0399, 0.3875], ["H", "2i", 0.0428, 0.0319, 0.7868], ["H", "2i", 0.0497, 0.1173, 0.9863], ["H", "2i", 0.1528, 0.2313, 0.6483], ["H", "2i", 0.1953, 0.5407, 0.2616], ["H", "2i", 0.1991, 0.3653, 0.925], ["H", "2i", 0.2441, 0.4591, 0.1026], ["H", "2i", 0.27, 0.1462, 0.7682], ["H", "2i", 0.2624, 0.7227, 0.3308], ["H", "2i", 0.3563, 0.9261, 0.4222], ["H", "2i", 0.4141, 0.6385, 0.8415], ["H", "2i", 0.4295, 0.9331, 0.6462], ["H", "2i", 0.4551, 0.9491, 0.8985], ["H", "2i", 0.4655, 0.8857, 0.1426], ["O", "2i", 0.1265, 0.1893, 0.4921], ["O", "2i", 0.1423, 0.1856, 0.7457], ["O", "2i", 0.4845, 0.0485, 0.8218], ["N", "2i", 0.0243, 0.0735, 0.1885], ["N", "2i", 0.1797, 0.4517, 0.3554], ["N", "2i", 0.2179, 0.481, 0.4597], ["S", "2i", 0.3306, 0.5254, 0.6928], ["Cl", "2i", 0.3389, 0.7458, 0.064]], "relaxed_in": "r²SCAN+rVV10", "starting_structure": "a measured one from the Crystallography Open Database"}, "values": {"r²SCAN_gap_without_the_coupling_eV": 1.99, "r²SCAN_gap_with_the_coupling_eV": 1.99, "valence_top_at": "zone-boundary point k = (0.5, 0.5, 0)", "conduction_bottom_at": "near k = (−0.13, 0.23, 0.02)", "valence_spin_splitting_meV": 0, "valence_spin_splitting_coefficient_α_eV_Å": 0, "conduction_spin_splitting_meV": 0, "conduction_spin_splitting_coefficient_α_eV_Å": 0}, "ground_state": {"method": "r²SCAN+rVV10", "program": "dft", "energy_above_hull_meV_per_atom": 223, "magnetic_order": "none"}, "notes_on_the_results": {"notes": ["Without the coupling, neither edge is a threefold level that lies clear of the other bands, so no split-off energy is given.", "The remaining notes are on the crystal's structure and ground state.", "Its volume ends 7% smaller than in the measured structure from which it began. The calculation leaves out thermal and zero-point expansion.", "In our tests on crystals of molecules, so narrow a gap in r²SCAN+rVV10 was typically 25 to 40% narrower than HSE06's, which may itself be too narrow."]}, "run_times": {"this_property": ["r²SCAN single point, 2 runs (66 atoms): 14 s (18 k-points) and 23 s (75 k-points) on 16 vCPUs.", "r²SCAN single point with band energies, 2 runs (66 atoms, 18 k-points): 24 s (bands at 68 k-points) and 59 s (bands at 96 k-points) on 16 vCPUs.", "r²SCAN+SOC single point with band energies (66 atoms, 18 k-points, with a search for the band edges over many further k-points): 25 s on 16 vCPUs (AMD EPYC).", "Together these used 39 vCPU-minutes."]}}